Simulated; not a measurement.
{"step": "AlH2F* → AlHF* + H*", "face": "Ni₂Al₃(10-11)", "about": "Part of a network of reactions for the thermal atomic layer deposition of Ni2Al3 on itself. The slab was cut from the crystal at rev-vdW-DF2's lattice (a = 4.023, c = 4.895 Å), and is 8.5 Å thick, with its lowest 56% of atoms held and Al outermost. In rev-vdW-DF2 it had the lowest surface energy of 27 endings of 9 low-index faces that aren't polar, each in its smallest cell, at chemical potentials midway between those of the film's equilibria with its two neighbouring solids. In rev-vdW-DF2's tests of this slab with Cl, CO and an adatom, a finer k-mesh than the energies' moved an energy of adsorption by up to 0.01 eV (0.9%), a wider cell (where the site was the same) by 0.01 eV (0.9%), and more held layers by 0.04 eV (2.9%), where the percentages are of those energies' mean size.", "method": "Plane-wave PAW DFT in our DFT code. rev-vdW-DF2 made the structures and vibrations, from starts that learned potentials proposed, and r²SCAN+rVV10, optB88-vdW and RPBE are single points on those structures. optB88-vdW is close kin to rev-vdW-DF2, so their agreement shows little, and RPBE has no dispersion, so it binds large fragments too weakly. A star marks what is adsorbed. Each fragment is alone in its cell on a clean face, where a film that grows is crowded and rough. Energies are electronic, with no zero-point energy unless they say so. The slab is Al60Ni30, with its lowest 50 atoms held, in a cell of 1.21 nm² by 25 Å, with a dipole correction. Its k-mesh is 2×2 shifted for structures and 3×3 for energies, which are extrapolated from a Gaussian smearing of 0.2 eV. Each energy had a search for lower electronic states. rev-vdW-DF2's also tested for a magnet, and the other methods have spin only where it found one. Wavenumbers are with the slab held still, so by the reduced mass the stretch of a bond to one of its atoms is too low, by up to about half where that atom is much the lighter. Reactants and products are each at their lowest found, and apart, from runs that aren't among those timed here. Free molecules and solids were relaxed in rev-vdW-DF2 too, in cells and meshes of their own, and each method has one cutoff for them and the slab. Atoms count as bonded within 1.22 times the sum of their covalent radii plus 0.1 Å, and hollows of different stacking aren't told apart.", "search": "The learned potential PET-MAD began 18 scans and 40 guesses with the bonds half made, and refined the lowest, which it also tried at 24 other places. Another learned potential climbed from 32 copies of the lowest tops. DFT tried 4 of the lowest paths, and a lower one may exist. Moves between sites and conformers are taken to be faster than the step. One calculator jumped between all these structures, which is the likely cause of any warning on its trajectory's energy.", "known_errors": ["Against 15 barriers of small molecules on Ru, Rh, Ir and NiAl, derived from measurements (three are those of functionals that match molecular beams, one of them RPBE), the mean absolute error was 0.41 eV (46% of the mean size) in rev-vdW-DF2, 0.50 (55%) in r²SCAN+rVV10, 0.35 (39%) in optB88-vdW and 0.16 (18%) in RPBE. On average rev-vdW-DF2 put the 7 from the gas 0.56 eV (77%) too low, the 5 splittings on the surface 0.29 eV (31%) too low and the 3 recombinations 0.28 eV (22%) too high. In rev-vdW-DF2, 29 differences between them of over 0.2 eV (0.87 on average) were 58% off, and 86% had the right sign. So rev-vdW-DF2 missed our pass mark (0.2 eV and 25%, with differences under 50% off and 85% right in sign). RPBE met it. Trends between faces are barely tested. No measured case had a halogen, a precursor or a large ligand, or was on Mo or a silicide.", "In all 26 whole reactions that were checked against tabulated enthalpies (of metal halides, carbonyls and RuO₄), all four methods put the way from the gaseous precursor to the film too far uphill, by a mean 1.6 to 1.9 eV a molecule (47% to 57% of the mean size). Their spread doesn't show this error, and how it's shared among the steps is unknown.", "A random 162 steps were searched again on PET-MAD alone, about three times as hard and from another seed. In rev-vdW-DF2 its top was over 0.1 eV lower (about 14% of a typical barrier) in 24, and that much higher in 11. Only 10 of the lower ones were converged saddles that lead to the products, and those were at most 0.5 eV lower.", "As a test of the program alone, VASP made r²SCAN+rVV10 single points on the same structures for 1099 steps of smaller fragments without spin. Its barriers differed from our DFT code's by a mean 0.004 eV (0.6% of their mean size), and by at most 0.03."], "outcome": "The top is a saddle that was converged on DFT's forces, with a negative curvature along its mode. DFT relaxations from its two sides gave the structures before and after it. Those could stop at 0.05 eV/Å, so either may be a shelf and no true minimum.", "top_above_the_reactants_eV": {"rev-vdW-DF2": 0.4, "r²SCAN+rVV10": 0.48, "optB88-vdW": 0.4, "RPBE": 0.41, "range": "0.08 eV, 19% of their mean size (0.08 eV without RPBE)"}, "top_above_the_free_molecule_eV": {"rev-vdW-DF2": -1.88, "r²SCAN+rVV10": -2.04, "optB88-vdW": -1.94, "RPBE": -1.46, "range": "0.58 eV, 32% of their mean size (0.16 eV without RPBE)", "signs": "agree"}, "reaction_energy_eV": {"rev-vdW-DF2": 0.09, "r²SCAN+rVV10": 0.09, "optB88-vdW": 0.14, "RPBE": -0.08, "range": "0.22 eV, of values near zero (0.05 eV without RPBE)", "signs": "differ, but only by RPBE's"}, "rates": {"about": "By transition-state theory, at kT/h over the highest in free energy of the top and the two sides, with no tunnelling, diffusion or count of equivalent paths. Where two fragments meet, a constant is per site, and is to be multiplied by both coverages. The adsorbate's atoms vibrate harmonically on a rigid slab, with imaginary modes and those under 50 cm⁻¹ raised to that, which understates the entropy of what is loosely bound.", "°C": [200, 300, 400], "forward": {"rev-vdW-DF2_zero_point_change_to_the_top_eV": -0.04, "rev-vdW-DF2_prefactor_over_the_top_at_300_°C_per_s": "6.1e+12", "log10_rate_constant_per_s": {"rev-vdW-DF2": [8.8, 9.5, 10.1], "r²SCAN+rVV10": [8.0, 8.8, 9.5], "optB88-vdW": [8.9, 9.6, 10.1], "RPBE": [8.8, 9.5, 10.1], "range": [0.9, 0.8, 0.6], "range_without_RPBE": [0.9, 0.8, 0.6]}}, "backward": {"rev-vdW-DF2_zero_point_change_to_the_top_eV": -0.02, "rev-vdW-DF2_prefactor_over_the_top_at_300_°C_per_s": "1.0e+12", "log10_rate_constant_per_s": {"rev-vdW-DF2": [8.9, 9.5, 9.9], "r²SCAN+rVV10": [8.1, 8.8, 9.3], "optB88-vdW": [9.5, 10.0, 10.3], "RPBE": [7.1, 8.0, 8.6], "range": [2.4, 2.0, 1.7], "range_without_RPBE": [1.4, 1.2, 1.0]}}, "from_the_gas": {"about": "Of an ideal gas that is trapped at every collision, and then either leaves or takes this step, on 15 sites a nm².", "collisions_per_site_and_s_at_10_Pa": [12000.0, 11000.0, 9800.0], "log10_chance_per_collision": {"rev-vdW-DF2": [0.0, 0.0, 0.0], "r²SCAN+rVV10": [0.0, 0.0, 0.0], "optB88-vdW": [0.0, 0.0, 0.0], "RPBE": [0.0, 0.0, 0.0], "range": [0.0, 0.0, 0.0], "range_without_RPBE": [0.0, 0.0, 0.0]}}}, "in_rev-vdW-DF2": {"apart": {"AlH2F*": "Al to 3 Al; F to 1 Al; H to 1 Al", "AlHF*": "Al to 4 Al; H to 1 Al", "H*": "H to 1 Al"}, "along_the_path": {"before": {"eV_against_the_top_on_the_structures_mesh": -0.41, "parting_Al1–H4_Å": 1.82, "bonded": "Al to 3 Al; F to 1 Al; H to 1 Al"}, "top": {"eV_against_the_top_on_the_structures_mesh": 0.0, "parting_Al1–H4_Å": 3.22, "bonded": "Al to 2 Al; F to 1 Al; H to 1 Al"}, "after": {"eV_against_the_top_on_the_structures_mesh": -0.09, "parting_Al1–H4_Å": 4.15, "bonded": "Al to 3 Al; F to 1 Al; H to 1 Al"}}, "at_the_top": {"bonds_to_the_slab_Å": {"Al1–Al(s)": [2.5, 3.13], "F2–Al(s)": [1.89], "H4–Al(s)": [1.62]}, "own_bonds_Å": {"Al1–F2": 1.84, "Al1–H3": 1.59}, "bader_charge_e": -1.43, "bader_charges_e": {"Al1": 0.96, "F2": -0.97, "H3": -0.69, "H4": -0.73}, "work_function_eV": {"clean": 3.87, "with_it": 4.23}, "largest_move_of_a_slab_atom_Å": 0.48, "wavenumbers_cm-1": "60i 132 137 253 299 331 438 443 456 578 1672 1845", "structure_Å": "Al1 0.00 0.00 2.34; F2 -1.65 -0.71 1.95; H3 -0.05 0.33 3.90; H4 1.60 -2.76 1.92; Al(s) -1.95 -1.06 0.12; Al(s) 0.98 -0.06 0.04; Al(s) 1.52 -2.94 0.31"}}, "notes": ["No barrier was sought between the gas and its adsorbed state."], "run_times": ["a search for a fragment's poses with the learned potential PET-MAD (94 atoms): 167 s on 16 vCPUs (AMD EPYC).", "a search for a step's saddles with the learned potential PET-MAD (94 atoms): 1,301 s on 16 vCPUs (AMD EPYC).", "rev-vdW-DF2 search for a saddle and its ends in our DFT code, with the learned potential PET-MAD choosing the steps, 2 runs (94 atoms): 239 to 1,146 s each on 16 vCPUs (AMD EPYC, Intel Xeon).", "rev-vdW-DF2 relaxation of a slab in our DFT code (90 atoms): 31 s on 16 vCPUs (AMD EPYC).", "rev-vdW-DF2 single point on a slab in our DFT code, with a search for lower electronic states, 3 runs (90 to 94 atoms): 43 to 650 s each on 16 vCPUs (Intel Xeon).", "r²SCAN+rVV10 single point on a slab in our DFT code, with a search for lower electronic states, 2 runs (90 to 94 atoms): 135 to 363 s each on 16 vCPUs (AMD EPYC, Intel Xeon).", "optB88-vdW single point on a slab in our DFT code, with a search for lower electronic states, 2 runs (90 to 94 atoms): 32 to 37 s each on 16 vCPUs (AMD EPYC).", "RPBE single point on a slab in our DFT code, with a search for lower electronic states, 2 runs (90 to 94 atoms): 42 to 54 s each on 16 vCPUs (AMD EPYC).", "searches for saddles and their ends with a learned potential, and not DFT (94 atoms): 19 s on one shared H100.", "rev-vdW-DF2 force constants of an adsorbate by finite differences in our DFT code (94 atoms): 638 s on 16 vCPUs (Intel Xeon)."]}